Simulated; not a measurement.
{"title": "On bare monoclinic ZrO₂(-111), one Zr atom takes 4 OiPr", "sort": "removal by an acid", "process": "A model of a step in thermal atomic layer etching. Materials and reagents are varied systematically, so this pair needn't be a known or workable etch.", "surface": "bare monoclinic ZrO₂(-111). The reacting atom is one of the top Zr atoms, chosen for its low coordination. It starts with 6 O as neighbours.", "notation": "Each energy is that of its equation's right side less the left, so it's negative where energy is released. What isn't in square brackets is a gas. OiPr is isopropoxide.", "series": [{"series": "On oxides, a metal atom takes 4 OiPr", "what_changes": "the surface", "here": "bare monoclinic ZrO₂(-111)"}, {"series": "On bare monoclinic ZrO₂(-111), one Zr atom takes 4 of an anionic ligand", "what_changes": "the ligand", "here": "OiPr"}, {"series": "On bare monoclinic ZrO₂(-111), one Zr atom takes one OiPr after another", "what_changes": "their number", "here": 4}, {"series": "On oxides, a metal atom takes as many OiPr as its valence", "what_changes": "the surface", "here": "bare monoclinic ZrO₂(-111)"}], "method": {"slab": "The slab was cut from the bulk crystal, with 3 trilayers, of which the lowest is held. Its back is bare and relaxed. For this record DFT relaxed all but the 36 held atoms of the slab's 108 (Zr₃₆O₇₂), in a periodic cell of 11.97 by 12.18 Å at 114° (1.33 nm²) that is 27.5 Å high.", "dft": "Plane-wave PAW DFT in our DFT code, with a cutoff of 570 eV (around which the plane waves fade out), the Γ point alone, Gaussian smearing of 0.02 eV and a dipole correction. Each gas is one molecule in a box, at the same cutoff. Structures were converged on r²SCAN+rVV10's own forces, to 0.03 eV/Å unless a doubt says otherwise, by our optimiser, in which a learned potential only chooses the next point. Each energy is then a single point with a search for lower electronic states, magnetic ones included. The values in HSE06-D3(BJ), rev-vdW-DF2, RPBE and ωB97M-V are such single points on r²SCAN+rVV10's structures, and not those methods' own minima or saddles. RPBE has no dispersion term, so can put a state that dispersion binds, as it does a large adsorbed molecule, far too high.", "search": "Each changed surface was searched with the potential PET-MAD-S 1.6, learned from r²SCAN without spin, with D3(BJ) added, in 528 to 576 relaxations from random starts, short hot dynamics, ligands placed anew, hops of anions and hops of protons. Only forms in which every ligand is whole and bonded to the reacting atom, and no other metal atom has moved by over 1.6 Å, were counted. Those counts include a deeper search, from new starts and with more moves of anions, for the surface with 3 OiPr on its Zr atom and 3 H on its O atoms, the surface with 4 OiPr on its Zr atom and 4 H on its O atoms and the surface without its Zr atom and with 4 H in its place. The vacancy was also searched without the limit on moves, which gained 0.1 eV at most. More starts were then made from these states' forms and their relatives' (with other ligands, or more or fewer, on this slab or a like one), and most were first relaxed and ranked with a second learned potential. Such a start led DFT to the given form of [the surface with 3 OiPr on its Zr atom and 3 H on its O atoms] and [the surface with 4 OiPr on its Zr atom and 4 H on its O atoms]. This record's counts and times leave out that ranking, and the starts that weren't kept. Molecules' shapes and spins were searched with the learned potential OrbMol-v2. DFT relaxed the lowest one or few of each, and its own lowest is given. A lower form may exist.", "crystal": "The bulk crystal is ZrO₂ in the space group P2_1/c, relaxed in r²SCAN+rVV10, with a 4×4×4 mesh of k-points."}, "known_errors": ["This sort missed our check against whether acetylacetone etches oxide powders continuously, a little or not at all, which tests only an order. Over 9 cases, the energy of an atom's whole removal from one flat face in r²SCAN+rVV10 put 7 of 20 like pairs (35%) in the measured order, where the mark was 75% and chance gives 50%. So these energies alone don't tell which oxides an acid etches. No other acid was tested. Split afterwards, 4 of 6 pairs of one valence were right, but only 3 of the other 14. The likely reason is that these energies lack the entropy of the gas that is used up, and so favour a metal that takes more ligands.", "A search with twice the effort and another seed led DFT to a form of one of the changed surfaces over 0.1 eV lower in 11 of 46 repeated cases (by up to 1.33 eV). Those repeats were made without any deeper search. On halides, slabs with 1.5 to 2.1 times the atoms changed 12 cases' energies by 0.076 eV on average (2.1% of their mean size), and by at most 0.22. VASP, on the same structures and where it found the same total moments, changed 26 cases' energies by 0.035 eV on average (1.3% of their mean size), and by at most 0.18. A finer k-mesh changed 24 cases' energies by 0.007 eV on average (0.2% of their mean size), and by at most 0.08.", "With two or more ligands on the atom, one search alone can miss a far lower form. ", "Molecules and crystals passed our check of the changes between like cases, against measured or tabulated enthalpies, which include the vibrations that these energies lack. r²SCAN+rVV10's mean errors, with their shares of the enthalpies' mean size, were 0.17 eV (5%) for 19 sublimations of halides, 0.10 eV (9%) for 13 gaseous dimers and adducts, 0.31 eV (33%) for 9 gas reactions that each exchange two to four F for Cl (half of it from InF₃ alone) and 0.33 eV (35%) for 4 reactions that form gaseous acetylacetonates. In the first two groups its values mostly lie above the enthalpies. On r²SCAN+rVV10's structures the four shares were 4, 8, 50 and 52% in HSE06-D3(BJ); 11, 10, 39 and 46% in rev-vdW-DF2; 43, 42, 41 and 53% in RPBE; 4, 5, 35 and 24% in ωB97M-V.", "Energies are electronic ones, extrapolated to no smearing, with no zero-point, thermal or entropy terms and no spin–orbit coupling. They hold for this slab and coverage, and the slab's size wasn't varied for this case.", "These are differences between minima. No barrier was calculated, nor any decomposition of the ligands, and each gas is the one written molecule, though some would condense or form larger ones."], "values": [{"quantity": "energy to take up the last ligand from its acid", "definition": "[the surface with 3 OiPr on its Zr atom and 3 H on its O atoms] + iPrOH → [the surface with 4 OiPr on its Zr atom and 4 H on its O atoms]", "eV": {"r²SCAN+rVV10": -0.73, "HSE06-D3(BJ)": -0.73, "rev-vdW-DF2": -0.83, "ωB97M-V": -0.59}}, {"quantity": "energy for the atom to leave with its ligands", "definition": "[the surface with 4 OiPr on its Zr atom and 4 H on its O atoms] → [the surface without its Zr atom and with 4 H in its place] + Zr(OiPr)₄", "eV": {"r²SCAN+rVV10": 4.45, "HSE06-D3(BJ)": 4.59, "rev-vdW-DF2": 3.73, "RPBE": 0.17, "ωB97M-V": 4.69}, "agreement": "The 4 methods with dispersion agree on the sign, and span 0.96 eV, or 22% of r²SCAN+rVV10's value. RPBE, without dispersion, has the same sign as r²SCAN+rVV10."}, {"quantity": "energy of the whole removal from this site", "definition": "[the starting surface] + 4 iPrOH → [the surface without its Zr atom and with 4 H in its place] + Zr(OiPr)₄", "eV": {"r²SCAN+rVV10": -0.64, "HSE06-D3(BJ)": -0.48, "rev-vdW-DF2": -0.71, "RPBE": -0.56, "ωB97M-V": -0.57}, "agreement": "The 4 methods with dispersion agree on the sign, and span 0.23 eV, or 36% of r²SCAN+rVV10's value. RPBE, without dispersion, has the same sign as r²SCAN+rVV10."}, {"quantity": "energy of the whole removal from the bulk crystal", "definition": "[one Zr atom's share of the bulk crystal] + 4 iPrOH → Zr(OiPr)₄ + 2 H₂O", "eV": {"r²SCAN+rVV10": 1.69, "HSE06-D3(BJ)": 1.74, "rev-vdW-DF2": 1.33, "RPBE": 0.66, "ωB97M-V": 1.75}, "agreement": "The 4 methods with dispersion agree on the sign, and span 0.42 eV, or 25% of r²SCAN+rVV10's value. RPBE, without dispersion, has the same sign as r²SCAN+rVV10."}], "notes": ["In the search for the surface with 3 OiPr on its Zr atom and 3 H on its O atoms, the learned potential met a form 0.55 eV below the given one, in which a ligand was no longer bonded to the reacting atom, and which DFT didn't calculate. That form was passed over, so the state may be metastable.", "With 3 OiPr, 2 of the surface's own O have changed site. That state's energy includes this, on which the methods can differ much.", "With 3 OiPr, a ligand is mainly bonded to a neighbouring Zr atom.", "In the search for the surface with 4 OiPr on its Zr atom and 4 H on its O atoms, the learned potential met a form 0.42 eV below the given one, in which a ligand was no longer bonded to the reacting atom, and which DFT didn't calculate. That form was passed over, so the state may be metastable.", "With 4 OiPr, the Zr atom has moved 2.4 Å from its site, and is already partly removed."], "states": {"about": "All of these are r²SCAN+rVV10's, unless a key names another method. An atom's number is its place in the cell, and a bonded neighbour is any atom within about 1.3 times the sum of the covalent radii. A slab's gap and edges are those of the whole thin slab at its k-points, surface states and underside included, so they aren't the material's own. Where a molecule has no bound empty level, its LUMO is a state of its box. The dipole is the whole cell's, and is positive where its positive end is on top. Numbers differ from state to state. Positions are those of the reacting atom, its ligands and their bonded neighbours, or of the atoms around a vacancy, with the vacuum along +z.", "each": [{"state": "the starting surface", "formula": "Zr₃₆O₇₂", "bonded_neighbours_Å": {"Zr99": "O106 1.98, O75 2.00, O96 2.13, O78 2.26, O105 2.27, O102 2.28"}, "bonds_that_tie_it_to_the_surface_Å": {"Zr99": [1.98, 2.0, 2.13, 2.26, 2.27, 2.28]}, "bader_charges_e": {"Zr99": 2.65}, "gap_eV": {"r²SCAN+rVV10": 4.17, "HSE06-D3(BJ)": 5.26}, "band_edges_from_the_vacuum_eV": {"r²SCAN+rVV10": {"highest_filled": -6.88, "lowest_empty": -2.71}, "HSE06-D3(BJ)": {"highest_filled": -7.57, "lowest_empty": -2.31}}, "dipole_e_Å": 0.0}, {"state": "the surface with 3 OiPr on its Zr atom and 3 H on its O atoms", "formula": "Zr₃₆C₉H₂₄O₇₅", "other_starts_relaxed_by_dft_lie_higher_by_eV": [0.18, 0.19, 0.37, 1.05, 1.11, 1.4, 1.4], "bonded_neighbours_Å": {"Zr99": "O134 2.04, O96 2.04, O105 2.13, O75 2.15, O112 2.25, O78 2.26, O123 2.73", "H109": "O106 0.96", "H110": "O108 0.97", "H111": "O102 0.97"}, "bonds_that_tie_it_to_the_surface_Å": {"Zr99": [2.04, 2.13, 2.15, 2.26]}, "ligands'_bonds_to_metal_atoms_Å": ["OiPr: O112–Zr82 2.14, O112–Zr99 2.25", "OiPr: O123–Zr89 2.35, O123–Zr92 2.26, O123–Zr99 2.73", "OiPr: O134–Zr99 2.04"], "rise_from_its_starting_place_Å": 0.19, "bader_charges_e": {"Zr99": 2.68, "O112": -1.24, "O123": -1.25, "O134": -1.22, "sum over the ligands": -2.08}, "gap_eV": {"r²SCAN+rVV10": 4.12, "HSE06-D3(BJ)": 5.22}, "dipole_e_Å": 0.68}, {"state": "the surface with 4 OiPr on its Zr atom and 4 H on its O atoms", "formula": "Zr₃₆C₁₂H₃₂O₇₆", "other_starts_relaxed_by_dft_lie_higher_by_eV": [0.07, 0.15, 0.22, 0.23], "bonded_neighbours_Å": {"Zr99": "O113 1.97, O106 2.01, O146 2.11, O102 2.11, O135 2.21, O124 2.37", "H109": "O96 0.98", "H110": "O75 0.98", "H111": "O108 0.96", "H112": "O105 1.02"}, "bonds_that_tie_it_to_the_surface_Å": {"Zr99": [2.01, 2.11]}, "ligands'_bonds_to_metal_atoms_Å": ["OiPr: O113–Zr99 1.97", "OiPr: O124–Zr89 2.12, O124–Zr99 2.37", "OiPr: O135–Zr92 2.16, O135–Zr99 2.21", "OiPr: O146–Zr99 2.11"], "rise_from_its_starting_place_Å": 1.95, "bader_charges_e": {"Zr99": 2.67, "O113": -1.24, "O124": -1.25, "O135": -1.26, "O146": -1.24, "sum over the ligands": -2.73}, "gap_eV": {"r²SCAN+rVV10": 4.03, "HSE06-D3(BJ)": 5.13}, "band_edges_from_the_vacuum_eV": {"r²SCAN+rVV10": {"highest_filled": -6.02, "lowest_empty": -2.0}, "HSE06-D3(BJ)": {"highest_filled": -6.78, "lowest_empty": -1.65}}, "dipole_e_Å": 0.57}, {"state": "iPrOH", "formula": "C₃H₈O", "bonded_neighbours_Å": {"H1": "O2 0.96"}, "bader_charges_e": {"H1": 0.55, "O2": -1.11}}, {"state": "the surface without its Zr atom and with 4 H in its place", "formula": "Zr₃₅H₄O₇₂", "other_starts_relaxed_by_dft_lie_higher_by_eV": [0.0, 0.19, 0.49], "bonded_neighbours_Å": {"H108": "O96 0.98", "H109": "O75 0.97", "H110": "O105 0.96", "H111": "O107 0.96", "O75": "H109 0.97, Zr54 2.12, Zr82 2.20", "O105": "H110 0.96, Zr82 2.02", "O78": "Zr89 2.07, Zr57 2.12, Zr84 2.13", "O96": "H108 0.98, Zr88 2.08, Zr93 2.30", "O104": "Zr93 1.97, Zr84 1.98", "O101": "Zr89 2.03, Zr92 2.04"}, "gap_eV": {"r²SCAN+rVV10": 4.17, "HSE06-D3(BJ)": 5.26}, "dipole_e_Å": 0.02}, {"state": "Zr(OiPr)₄", "formula": "ZrC₁₂H₂₈O₄", "bonded_neighbours_Å": {"Zr1": "O24 1.93, O13 1.93, O2 1.94, O35 1.94"}, "bader_charges_e": {"Zr1": 2.62, "O2": -1.26, "O13": -1.26, "O24": -1.26, "O35": -1.26}, "homo_lumo_gap_eV": {"r²SCAN+rVV10": 5.93, "HSE06-D3(BJ)": 6.42}}, {"state": "H₂O", "formula": "H₂O", "bonded_neighbours_Å": {"H1": "O2 0.96"}, "bader_charges_e": {"H1": 0.57, "O2": -1.14}}]}, "run_times": ["r²SCAN+rVV10 relaxation in our DFT code, with the learned potential PET-MAD choosing the steps, 21 runs (108 to 156 atoms): 32 to 185 s each on 16 vCPUs (AMD EPYC, AMD EPYC 9755, Intel Xeon).", "r²SCAN+rVV10 single point in our DFT code, with a search for lower electronic states, 21 runs (108 to 156 atoms): 66 to 322 s each on 16 vCPUs (AMD EPYC, AMD EPYC 9755, Intel Xeon, Intel Xeon 6975P-C).", "search for low forms with the learned potential PET-MAD and D3(BJ), 10 runs (111 to 156 atoms): 1,052 to 5,012 s each on 16 vCPUs (AMD EPYC, Intel Xeon).", "search for low forms with the learned potential PET-MAD and D3(BJ), 2 runs (108 to 111 atoms): 1,792 to 2,085 s each on 32 vCPUs (AMD EPYC, Intel Xeon).", "rev-vdW-DF2 single point in our DFT code, with a search for lower electronic states, 5 runs (108 to 156 atoms): 32 to 126 s each on 16 vCPUs (AMD EPYC, AMD EPYC 9755).", "RPBE single point in our DFT code, with a search for lower electronic states, 5 runs (108 to 156 atoms): 24 to 81 s each on 16 vCPUs (AMD EPYC, AMD EPYC 9755).", "HSE06-D3(BJ) single point in our DFT code, with a search for lower electronic states, 3 runs (108 to 111 atoms): 19 to 20 s each on one H200.", "ωB97M-V single point in our DFT code, with a search for lower electronic states, 3 runs (108 to 111 atoms): 36 to 47 s each on one H200.", "HSE06-D3(BJ) single point in our DFT code, with a search for lower electronic states, 2 runs (144 to 156 atoms): 19 to 20 s each on one H100.", "ωB97M-V single point in our DFT code, with a search for lower electronic states, 2 runs (144 to 156 atoms): 51 to 57 s each on one H100.", "search for a molecule's low forms with the learned potential OrbMol-v2, 3 runs (3 to 45 atoms): 8 to 160 s each on 8 vCPUs (AMD EPYC, Intel Xeon).", "r²SCAN+rVV10 relaxation of a molecule in our DFT code, with the learned potential OrbMol-v2 choosing the steps, 3 runs (3 to 45 atoms): 14 to 107 s each on 16 vCPUs (AMD EPYC).", "r²SCAN+rVV10 single point of a molecule in our DFT code, with a search for lower electronic states, 2 runs (3 to 12 atoms): 32 to 40 s each on 8 vCPUs (AMD EPYC).", "rev-vdW-DF2 single point of a molecule in our DFT code, with a search for lower electronic states, 2 runs (3 to 12 atoms): 18 to 24 s each on 8 vCPUs (AMD EPYC).", "RPBE single point of a molecule in our DFT code, with a search for lower electronic states, 2 runs (3 to 12 atoms): 11 to 14 s each on 8 vCPUs (AMD EPYC).", "HSE06-D3(BJ) single point of a molecule in our DFT code, with a search for lower electronic states, 2 runs (3 to 12 atoms): 20 to 32 s each on 8 vCPUs (AMD EPYC).", "a run of our DFT code that needed more memory (12 atoms): 41 s on 8 vCPUs (AMD EPYC).", "ωB97M-V single point of a molecule in our DFT code, with a search for lower electronic states (12 atoms): 16 s on one H200.", "r²SCAN+rVV10 single point of a molecule in our DFT code, with a search for lower electronic states (45 atoms): 154 s on 16 vCPUs (Intel Xeon).", "rev-vdW-DF2 single point of a molecule in our DFT code, with a search for lower electronic states (45 atoms): 104 s on 16 vCPUs (Intel Xeon).", "RPBE single point of a molecule in our DFT code, with a search for lower electronic states (45 atoms): 48 s on 16 vCPUs (Intel Xeon).", "HSE06-D3(BJ) single point of a molecule in our DFT code, with a search for lower electronic states (45 atoms): 472 s on 16 vCPUs (Intel Xeon).", "a run of our DFT code that needed more memory (45 atoms): 281 s on 16 vCPUs (Intel Xeon 6975P-C).", "ωB97M-V single point of a molecule in our DFT code, with a search for lower electronic states (45 atoms): 44 s on one H100.", "ωB97M-V single point of a molecule in our DFT code, with a search for lower electronic states (3 atoms): 66 s on 8 vCPUs (AMD EPYC).", "r²SCAN+rVV10 single point of the bulk crystal in our DFT code, with a search for lower electronic states (12 atoms): 8 s on 16 vCPUs (AMD EPYC).", "rev-vdW-DF2 single point of the bulk crystal in our DFT code, with a search for lower electronic states (12 atoms): 7 s on 16 vCPUs (AMD EPYC).", "RPBE single point of the bulk crystal in our DFT code, with a search for lower electronic states (12 atoms): 6 s on 16 vCPUs (AMD EPYC).", "HSE06-D3(BJ) single point of the bulk crystal in our DFT code, with a search for lower electronic states (12 atoms): 18 s on one H200.", "ωB97M-V single point of the bulk crystal in our DFT code, with a search for lower electronic states (12 atoms): 17 s on one H200."]}